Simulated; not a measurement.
{"formula": "PtAs2", "space_group": "Pa-3", "property": "point defect", "of": {"defect": "As vacancy"}, "method": {"name": "DD-RSH-CAM supercell at one k-point, with the atoms held where r²SCAN left them after a search in PBEsol, and corrected for its size", "program": "VASP 6.6.1, with our DFT code for the band gap and the permittivities, our DFT code for the step to the valence-band top, and pydefect 0.10.1 for the correction", "known_error": "This sort of defect wasn't checked systematically, but donors' levels deeper than 0.1 eV were 0.4 eV from measured ones on average, and anion vacancies' 0.2 eV. Any check of this hybrid's levels against measurement, here or in the notes, used r²SCAN's step from the supercell's highest filled level to the valence-band top. None was repeated with the hybrid's own step, which is used here. That step is calculated in our DFT code, and is taken to be the same in VASP."}, "caution": "The crystal's structure or ground state is in some doubt; see the notes after the results.", "values": {"host_band_gap_eV": 0.37, "stable_charges": [0, -1], "transition_levels": [{"charges": "0/-1", "above_valence_band_eV": 0.25, "below_conduction_band_eV": 0.13}]}, "structure": {"cell": {"a": 6.009}, "sites": [["Pt", "4a", 0, 0, 0], ["As", "8c", 0.384, 0.384, 0.384]], "relaxed_in": "r²SCAN", "starting_structure": "a measured one from the Crystallography Open Database"}, "ground_state": {"method": "r²SCAN", "program": "our DFT code", "energy_above_hull_meV_per_atom": 0, "magnetic_order": "none"}, "notes_on_the_results": {"notes": ["Charges from +3 to −1 were calculated, in a supercell of 48 atoms whose images lie 10.4 Å apart. There, at one mean-value k-point, away from Γ, VASP relaxed 16 defect structures with PBEsol, and then, with r²SCAN, the best at each charge that the defect held. A relaxation stops, often at its first step in the second functional, once it is predicted to gain under 4 meV more in the first or 8 meV in the second, and that gain is counted. One that runs out of steps may have up to 50 meV left. The size correction (after Kumagai and Oba) uses a static permittivity of 27.", "VASP then ran DD-RSH-CAM on two of the defect's structures and on the perfect cell, with the atoms held. Those are the states that were stable in r²SCAN or might become so, and the hybrid hasn't tested any other charge. The valence-band top is the perfect cell's highest level, moved by DD-RSH-CAM's own step from its k-point to the true top, and the gap of 0.4 eV is DD-RSH-CAM's by our DFT code. These values leave out spin–orbit coupling, which widens the ground state's gap by 0.02 eV. The step from the perfect cell's highest filled level to the valence-band top is 0.35 eV, by two DD-RSH-CAM runs in our DFT code on r²SCAN's structures: the perfect supercell at its one k-point, and the crystal's own cell on a k-mesh. Having only one k-point shifts that level, usually downwards through the exact exchange, and counting the step from it cancels that error. DD-RSH-CAM's share of exact exchange falls from 100% at short range to 4% at long range, which is the inverse of the crystal's electronic permittivity, and is half way between at 0.4 Å. Where a band edge is made of d levels whose shell isn't full, DD-RSH-CAM's gap can be far too wide: by 1 to 3 eV in the monoxides from MnO to NiO (Liu et al., 2020, J. Phys.: Condens. Matter 32, 015502). In our tests it is 0.7 eV too wide in TiO₂, whose shell is empty, and in LiCoO₂, whose cobalt has no moment, it is 6.5 eV where HSE06 gives 4.2.", "As the Fermi level rises through the gap, the defect's charge goes from 0 to −1. (0/−1) lies 0.25 eV above the valence-band top and 0.13 eV below the conduction-band bottom. No positive state was found to be stable in the gap.", "Counting from the valence-band top, the study from r²SCAN's energies, in HSE06's gap of 0.6 eV, has (0/−1) at 0.46 eV. That puts (0/−1) 0.15 eV below HSE06's conduction-band bottom.", "At a charge of 0, with one unpaired electron, its nearest As (at first 2.42 Å away) moves about 0.4 Å inwards, and its 3 nearest Pt (at first 2.51 Å away) move about 0.05 Å outwards. At a charge of −1, its nearest As (at first 2.42 Å away) moves about 0.35 Å inwards, and its 3 nearest Pt (at first 2.51 Å away) move about 0.05 Å outwards.", "The remaining notes are on the crystal's structure and ground state.", "In r²SCAN, a gap as narrow as this crystal's is often half the real one, or less."]}, "run_times": {"this_property": ["Our DFT code, r²SCAN DFPT permittivity and Born charges with their ground state (12 atoms, 5×5×5 k-mesh, further k-points of its own for the field's response): 91 s on 4 vCPUs (Intel Xeon 6975P-C).", "Our DFT code, RPA@r²SCAN dielectric matrix at one q-point with its ground state (12 atoms, 4 k-points, 905 empty bands, 150 eV screening cutoff): 16 s on 16 vCPUs (AMD EPYC).", "Our DFT code, DD-RSH-CAM single point (12 atoms, 5×5×5 k-mesh): 61 s on 16 vCPUs (AMD EPYC).", "Our DFT code, DD-RSH-CAM's screened stand-in single point with band energies (12 atoms, 5×5×5 k-mesh, bands at 3 k-points): 2.3 min on 16 vCPUs (AMD EPYC).", "Our DFT code, r²SCAN single point (12 atoms, 54 k-points): 7 s on 4 vCPUs (AMD EPYC).", "Our DFT code, HSE06 single point with band energies (12 atoms, 5×5×5 k-mesh, bands at 3 k-points): 2.0 min on 16 vCPUs (AMD EPYC).", "Our DFT code, r²SCAN single point with band energies (12 atoms, 5×5×5 k-mesh, bands at 4 k-points): 7 s on 4 vCPUs (AMD EPYC).", "Our DFT code, r²SCAN DFPT Γ-point phonons, permittivity and Born charges with their ground state (12 atoms, 5×5×5 k-mesh, further k-points of its own for the field's response): 61 s on 16 vCPUs (Intel Xeon).", "pydefect, finite-size charge corrections, 18 runs: 2 to 3 s each on 4 vCPUs (AMD EPYC), summing to 40 s.", "Our DFT code, DD-RSH-CAM single point of the perfect supercell for the step to the valence-band top (48 atoms, 1 k-point): 37 s on 16 vCPUs (Intel Xeon).", "Our DFT code, DD-RSH-CAM single point with band edges for the step to the valence-band top (12 atoms, 64 k-points): 59 s on 16 vCPUs (Intel Xeon).", "Its runs, timed or not, include those on the perfect crystal, and the semilocal search for the defect's structures."]}}